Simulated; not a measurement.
{"material": "amorphous Si₅₈C₁₉H₁₆O₇ at 2.457 g/cm³", "nominal_atomic_percent": {"C": 19.0, "H": 16.0, "O": 7.0, "Si": 58.0}, "how_its_cells_were_made": "Learned potentials (NEPs) cooled 6 melts of about 114 atoms (starting temperature 3000 to 3300 K) at 6.7 to 7.3 K/ps, at the stated density. Of several coolings of each, the amorphous one of lowest energy was annealed by the learned potential PET-MAD. The amorphous ones were 4 from the NEP fitted to PBEsol. VASP, in r²SCAN+rVV10 without spin, then relaxed each glass's atoms at 0 K. Springs hindered gas molecules from forming while it was hot, and O from bonding to C or H. The density is an input. So fast a quench leaves far more dangling bonds than a real film has, and the composition may really crystallise or unmix.", "cell": "Number 2 of 4. One cell's values scatter about the glass's.", "atoms_in_the_cell": {"C": 21, "H": 18, "O": 8, "Si": 65}, "structure": {"method": "A learned potential's quench, last relaxed in r²SCAN+rVV10 by our DFT code.", "cubic_cell_side_angstrom": 11.455, "positions_angstrom": {"C": [[0.58, 11.16, 0.3], [10.1, 1.46, 3.78], [1.48, 6.82, 3.75], [11.07, 10.53, 5.52], [7.64, 6.25, 3.69], [1.21, 1.54, 5.63], [9.45, 1.07, 0.86], [10.18, 9.94, 2.61], [10.15, 7.61, 4.88], [10.76, 6.93, 2.01], [1.31, 11.44, 3.15], [10.47, 4.66, 4.15], [0.08, 2.57, 10.47], [6.71, 2.56, 1.43], [8.87, 5.62, 6.54], [7.68, 0.76, 5.92], [7.53, 0.05, 3.03], [9.95, 2.84, 6.43], [0.66, 2.55, 1.8], [9.39, 3.97, 1.89], [7.59, 3.18, 4.26]], "H": [[3.49, 5.35, 2.54], [5.32, 8.46, 3.98], [6.18, 3.17, 8.95], [5.41, 4.23, 3.08], [6.07, 10.23, 5.04], [6.62, 5.3, 8.18], [11.19, 8.66, 11.0], [3.65, 1.39, 5.66], [7.62, 5.56, 10.0], [11.44, 6.64, 10.16], [9.31, 5.9, 11.42], [9.15, 0.79, 9.7], [4.33, 3.76, 1.06], [7.36, 11.36, 8.55], [7.54, 9.54, 7.72], [9.32, 8.62, 0.33], [8.07, 7.82, 10.66], [6.64, 5.9, 4.01]], "O": [[8.66, 3.3, 10.78], [2.55, 3.76, 11.34], [7.23, 7.74, 5.96], [0.21, 4.99, 0.46], [8.49, 9.66, 4.87], [2.2, 6.68, 0.92], [1.29, 8.94, 1.79], [5.5, 1.35, 4.24]], "Si": [[10.71, 3.12, 2.96], [6.61, 10.08, 2.11], [8.86, 2.8, 7.96], [3.78, 4.36, 5.54], [5.16, 2.3, 9.58], [2.59, 0.2, 5.99], [8.51, 2.73, 0.86], [3.56, 8.11, 6.84], [9.52, 8.33, 1.76], [5.79, 1.43, 0.2], [5.28, 9.88, 9.76], [1.13, 7.34, 1.96], [5.64, 4.15, 1.61], [2.08, 1.64, 2.61], [5.78, 6.44, 0.95], [9.04, 11.33, 10.88], [10.21, 5.45, 1.06], [0.54, 5.58, 7.27], [1.26, 2.45, 8.96], [6.83, 10.73, 11.29], [2.75, 10.46, 3.87], [2.21, 8.32, 4.69], [3.13, 5.89, 3.87], [5.48, 7.67, 8.89], [11.07, 6.41, 3.81], [0.94, 9.41, 6.4], [2.84, 5.88, 7.2], [0.46, 10.34, 1.96], [7.5, 4.57, 7.24], [2.43, 0.42, 8.88], [7.4, 10.84, 4.76], [8.44, 6.88, 5.24], [11.25, 1.38, 0.46], [0.76, 10.3, 8.53], [8.6, 4.59, 3.46], [3.69, 9.41, 0.01], [8.87, 2.04, 5.12], [2.35, 11.27, 11.13], [6.75, 1.78, 3.18], [0.99, 3.59, 0.31], [3.24, 3.68, 9.81], [10.34, 4.56, 6.0], [10.74, 5.68, 9.27], [10.01, 3.48, 9.82], [9.31, 0.22, 2.54], [3.76, 5.98, 9.36], [3.53, 7.08, 0.03], [2.58, 2.44, 4.81], [4.31, 10.32, 2.12], [8.35, 0.55, 7.65], [4.73, 0.36, 8.26], [3.75, 0.92, 1.17], [7.31, 8.08, 7.58], [9.28, 6.88, 7.96], [7.34, 7.65, 2.37], [6.18, 3.67, 5.59], [11.0, 7.6, 6.6], [5.89, 1.4, 5.95], [6.99, 6.82, 10.47], [4.48, 7.57, 4.84], [0.03, 1.93, 7.0], [10.54, 11.25, 7.24], [11.07, 10.07, 10.55], [0.14, 0.54, 4.49], [10.05, 9.42, 4.45]]}}, "density": {"method": "It's an input.", "g_per_cm3": 2.46}, "pressure": {"method": "The static pressure at that density, in r²SCAN+rVV10 by our DFT code.", "known_error": "It was within 1.5 GPa of VASP's in 19 films. It depends on the quench, and isn't a prediction of a deposited film's stress.", "gpa": 1.5}, "thermal_conductivity": {"method": "Calculated by the harmonic theory of Allen and Feldman, in r²SCAN+rVV10 without spin, by our plane-wave PAW DFT code. That relaxed the cell's atoms again at its volume, to 0.003 eV/Å, and found its force constants by perturbation theory, at 500 eV and the k-point (¼, ¼, ¼). They were interpolated to 4×4×4 wavevectors, with the long-ranged forces of the Born charges. A mode's diffusivity sums its couplings to the others by the heat flux, and we gave that sum's delta function a Gaussian's standard deviation of 1.4 meV, which is four spacings of the lower half of the modes. The modes have Bose–Einstein statistics, and the structure is frozen at every temperature. Anharmonicity, the long free paths of sound waves, any electrons' heat and a film's interfaces are left out.", "known_error": "It failed its check, and can read far too low. For 17 films of silicon nitride, silicon and carbon at room temperature, it gave a median 0.7 of the measured value, and 0.4 to 1.0 for eight in ten. It told them apart no better than one constant does. Hydrogenated silicon came out at a third of the measured value, and a bulk diamond-like carbon at under a tenth. Three carbon films read 0.8 to 1.5 at room temperature, and 0.4 to 0.9 at 100 K.", "cautions": ["Some of these results are doubtful; see the notes after them."], "at_300_k_w_per_m_k": 0.664, "along_x_y_and_z_at_300_k_w_per_m_k": [0.582, 0.737, 0.673], "by_temperature_w_per_m_k": {"100 K": 0.337, "150 K": 0.473, "200 K": 0.563, "250 K": 0.623, "300 K": 0.664, "400 K": 0.715, "500 K": 0.744, "600 K": 0.761}, "notes_on_the_results": {"cautions": ["In this cell, halving or doubling the Gaussian changes the value at 100 K by 14%."]}}, "dielectric_response": {"method": "Perturbation theory in r²SCAN+rVV10 by our DFT code, on a shifted 2×2×2 mesh, with the ions' part from the harmonic modes at Γ. One soft mode can dominate that part in a cell.", "known_error": "These weren't checked against measurements, and defect levels in a quenched cell's gap can inflate them. In 16 cells the electronic constant was a median 7% above that of a method in VASP, and the static one 11%.", "electronic_dielectric_constant": 9.87, "static_dielectric_constant": 12.5, "mean_born_charges_e": {"C": -2.88, "H": -0.56, "O": -2.58, "Si": 1.4}}, "notes_on_the_results": {"remarks": ["2 of the 6 melts ended with crystallites or stacked layers, and are left out."]}, "run_times": ["r²SCAN+rVV10 relaxation, perturbation theory with a field and Allen–Feldman sums in our DFT code (112 atoms): 695 s on 16 vCPUs (AMD EPYC)."]}